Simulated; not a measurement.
{"formula": "CoTe", "space_group": "P6_3/mmc", "property": "optical response and colour of a metal", "method": {"name": "r²SCAN", "program": "dft", "known_error": "In our tests on 21 metals, its reflectance near 633 nm missed the measured one by 4 percentage points in the median, but by 19 to 28 in copper, TiN and AuAl₂, and in an earlier test by 38 in VN."}, "notes": ["The spectrum is that of independent particles, without local fields or spin–orbit coupling. The free electrons' damping isn't calculated, but taken as 0.1 eV. The transitions between bands are smeared by 0.1 eV, and their lifetimes, which would smooth peaks and dips, are left out.", "A reflectance is a flat surface's at normal incidence, and the colour is that of its mirror reflection in daylight. They and ε are means over polarisations. The film is free-standing and has that mean ε, and the sunlight is AM1.5G. The sphere is far smaller than the wavelength, and a value for a range is a mean over photon energy.", "These are the figures of the magnetic order that is given, and can change much with that order. The plasma energy and colour can be far off if the moments are false. Its magnetic order, with its orbitals, has less symmetry than the structure, and so adds to any difference between polarisations. Domains, or warmth, would average that part out.", "The lowest plasmon is taken as the first energy at which ε₁ rises through zero with an ε₂ under 2, or under 5 if that zero is sharp. The strongest peak of energy loss can lie far higher. Over 8 eV ε₁ often grazes zero, so the plasmon can be many eV wide, and another zero could have counted. Its energy hasn't been tested against measurement.", "The remaining notes are on the crystal's structure and ground state.", "A non-collinear magnetic order, of which none was calculated, may be lower.", "r²SCAN can give a metal moments that are too large, or that the real one lacks, and can choose the wrong order.", "r²SCAN puts the magnetic metals Cr, Fe and Co too low in energy beside many of their compounds, so this crystal's energy above the hull may be too high."], "caution": "The crystal's structure or ground state is in some doubt; see the notes after the results.", "values": {"unscreened_plasma_energy_of_free_electrons_eV": 2.08, "polarisation_of_plasmon_and_onset": "along c", "lowest_plasmon_eV": 19.7, "interband_onset_eV": null, "reflectance_percent": {"450 nm": 44, "550 nm": 48, "633 nm": 51, "650 nm": 51}, "permittivity_at_633_nm": {"ε1": 2.4, "ε2": 18}, "interband_ε2": {"0.5 eV": 27, "0.75 eV": 70, "1 eV": 34, "1.25 eV": 17, "1.5 eV": 22, "2 eV": 17, "3 eV": 11, "5 eV": 12}, "colour_CIELAB": {"L*": 75, "a*": 2, "b*": 4, "C*": 5}, "sunlight_absorbed_by_an_opaque_piece_percent": 48, "daylight_through_a_10_nm_film_percent": 29, "width_of_hyperbolic_range_eV": null, "absorption_of_a_small_sphere_in_water_um2_per_um3": {"400 to 700 nm": 16, "700 to 1350 nm": 5.4}, "mean_interband_ε2_from_800_to_2500_nm": 36}, "structure": {"cell": {"a": 4.019, "c": 5.336}, "sites": [["Co", "2a", 0, 0, 0], ["Te", "2c", "1/3", "2/3", 0.25]], "relaxed_in": "r²SCAN", "starting_structure": "a calculated one from the Materials Project"}, "ground_state": {"method": "r²SCAN", "program": "dft", "energy_above_hull_meV_per_atom": 86, "magnetic_order": "antiferromagnetic"}, "notes_on_the_results": {"notes": ["The free electrons' plasma energy is 2.08 eV (2.0 across c and 2.3 along c). The plasmon is given for light polarised along c, where the crystal conducts best. That polarisation's ε₁ first rises through zero at 0.26 eV, but with an ε₂ of 37 that is too damped to count as a plasmon. The lowest zero that is sharp, or has little loss, is the plasmon at 19.70 eV.", "Up to 8 eV, the mean ε₂ of the transitions between bands has local peaks of 71 at 0.8 eV, 25 at 1.6 eV and 12 at 4.9 eV. For light polarised along c, the ε₂ of the transitions between bands is already over 1 at 0.3 eV, the lowest energy that is looked at, so no onset is given. A clear window, in which it stays under 1 just above the plasmon, is looked for only where the plasmon lies under 5 eV.", "At 633 nm, by axis, ε is 2.0 + 19i across c and 3.3 + 15i along c. Depending on the polarisation, the reflectance runs from 46 to 60%, a contrast of 15 points by the unrounded values.", "Between 0.5 and 5 eV, a small sphere of it in water absorbs with its most prominent peak at 3.85 eV, where its cross-section for each volume is 44 μm² per μm³ and ε is 0.05 + 5.4i for the polarisation that absorbs most. The sphere's plasmon needs ε₁ near −3.5 and a small ε₂.", "From 1.10 eV to 2.33 eV, ε₁ is negative for one polarisation and positive for another, and that is the widest of several such stretches. But to count as hyperbolic it has to be larger in size than ε₂ in both, and no such range is 0.05 eV wide. Within that stretch it comes nearest at 1.22 eV, where ε is 7.1 + 16i across c and −9.7 + 21i along c.", "The order of its spins splits polarisations that the structure makes alike, so its contrast between polarisations and any hyperbolic range may owe something to that order, and aren't given as values.", "The remaining notes are on the crystal's structure and ground state.", "In its magnetic order, a distortion strains the crystal by up to 1.2% and shifts atoms by up to 0.04 Å, which is averaged out in the structure that is given."]}, "run_times": {"this_property": ["r²SCAN single point with independent-particle optics (8 atoms, 1,664 k-points, 64 empty bands, spin-polarised): 35 min on 16 vCPUs (AMD EPYC)."]}}